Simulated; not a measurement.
{"formula": "C13H10N4S", "space_group": "C2/c", "property": "band gap", "method": {"name": "HSE06, without phonons or spin–orbit coupling, but for the values that name the coupling", "program": "dft", "known_error": ""}, "notes": ["Coordinates of k are in the reciprocal axes of the conventional cell."], "structure": {"cell": {"a": 14.686, "b": 11.806, "c": 6.744, "beta": 95.74}, "sites": [["C", "4e", 0, 0.0044, 0.25], ["C", "8f", 0.0772, 0.3468, 0.9336], ["C", "8f", 0.1035, 0.2616, 0.8091], ["C", "8f", 0.1385, 0.434, 0.9844], ["C", "8f", 0.1887, 0.2608, 0.736], ["C", "8f", 0.2246, 0.434, 0.9152], ["C", "8f", 0.2497, 0.3477, 0.791], ["H", "8f", 0.0116, 0.343, 0.9934], ["H", "8f", 0.1196, 0.5006, 0.0828], ["H", "8f", 0.1821, 0.1527, 0.2586], ["H", "8f", 0.2066, 0.1917, 0.6416], ["H", "8f", 0.2264, 0, 0.0398], ["N", "8f", 0.0456, 0.1662, 0.7654], ["N", "8f", 0.0764, 0.0621, 0.7753], ["S", "4e", 0, 0.1475, 0.25]], "relaxed_in": "r²SCAN+rVV10", "starting_structure": "a measured one from the Crystallography Open Database"}, "values": {"band_gap_eV": 2.25, "gap_type": "direct", "valence_top_at": "Γ", "conduction_bottom_at": "Γ", "least_direct_gap_eV": 2.25, "band_gap_with_spin_orbit_eV": 2.25}, "ground_state": {"method": "r²SCAN+rVV10", "program": "dft", "energy_above_hull_meV_per_atom": 317, "band_gap_eV": 1.54, "magnetic_order": "none"}, "notes_on_the_results": {"notes": ["The valence bands are as high at a point near k = (0, 0.47, 0), to within 0.01 eV.", "Spin–orbit coupling doesn't change the gap in r²SCAN on this structure, and so is taken not to change HSE06's.", "The remaining notes are on the crystal's structure and ground state.", "Its volume ends 7% smaller than in the measured structure from which it began. The calculation leaves out thermal and zero-point expansion."]}, "run_times": {"this_property": ["HSE06 single point with band energies (56 atoms, 16 k-points, bands at 1 k-point): 14 s on 32 vCPUs (AMD EPYC).", "r²SCAN single point, 2 runs (56 atoms): 9 s (16 k-points) and 10 s (75 k-points) on 16 vCPUs.", "r²SCAN single point with band energies, 2 runs (56 atoms, 16 k-points): 7 s (bands at 14 k-points) and 16 s (bands at 58 k-points) on 16 vCPUs (AMD EPYC).", "r²SCAN+SOC single point with band energies (56 atoms, 16 k-points, with a search for the band edges over many further k-points): 17 s on 16 vCPUs (AMD EPYC).", "Together these used 23 vCPU-minutes.", "Of these, the runs added for a study of the band edges with spin–orbit coupling (methods run: r²SCAN, r²SCAN+SOC) used 16 vCPU-minutes.", "A calculation may also rest on runs that weren't added for it."]}}